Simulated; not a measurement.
{"material": "amorphous SiO₂/largely crystalline HfO₂ with an oxide layer of 75% Hg and 25% Ta", "family": "dipole layers between amorphous silica and largely crystalline hafnia", "design": {"dopant": "Hg", "codopant": "Ta", "share": 25}, "added_cations_1e14_per_cm2": {"Hg": 5.44, "Ta": 1.81}, "method": "Learned potentials made this structure. NEP89 quenched the two films, and PET-MAD relaxed them, and then, with every mass set to 25 u, melted the middle of the stack at 5000 K, held it at 3200 K for 4.5 ps, cooled it to 1400 K in 9 ps and then to 100 K, and relaxed it. r²SCAN at 500 eV (PAW, Γ point, dipole correction) then relaxed it for up to 12 steps, towards 0.12 eV/Å. Atoms tagged 0 stayed where the potentials put them, and those tagged 2 moved as one body. The undoped stacks' and crystalline oxides' values were calculated beforehand in the DFT code, with the same PAW files. A threshold shift is the vacuum step of a blank, which is the same stack with a layer of HfO₂, less this stack's.", "check_against_measurements": "This method missed its check: for six elements, differences between mean shifts were 0.32 V off, where 0.25 was allowed and predicting no change gives 0.44. That supports a large change's direction, and not its size. The other quantities are unchecked. No measured shift was compared for Hg.", "limits": "There is no silicon channel, gate metal or fixed charge, and the layer was put at the interface by hand. The potentials have no explicit long-range electrostatics. PET-MAD's energies favour large dipoles more than r²SCAN's do, so it probably exaggerates differences between layers. The slab's free faces can set its gap. The melt's height is fixed by an assumed volume for each oxide, which the added thickness mostly repeats.", "note": "This is one small glass. Its step scatters from glass to glass by 0.6 to 1.2 V, depending on the layer, so only the mean of many is a prediction. A state's shares are as the DFT code divides it among the atoms, and another division would give other shares.", "zero_of_the_shifts": "The blank only adds HfO₂ to HfO₂, which should shift nothing, yet its vacuum step lies 0.26 ± 0.05 V from that of the stack with no layer, for an unknown cause. So the zero of these shifts is unsure by about that much, and those from the blank were mostly more negative than the measured ones.", "r2SCAN": {"vacuum_step_hafnia_less_silica_eV": -1.08, "slab_gap_eV": 2.729, "highest_filled_state_shares": {"Si": 0.0, "O": 0.95, "Hf": 0.05, "Hg": 0.0, "Ta": 0.0}, "lowest_empty_state_shares": {"Si": 0.01, "O": 0.5, "Hf": 0.04, "Hg": 0.41, "Ta": 0.05}, "threshold_shift_V": -0.187, "largest_force_left_eV_per_angstrom": 0.063, "dopants": {"Hg": {"effective_coordination_number": 2.36, "oxygen_bond_angstrom": 2.053, "share_of_its_oxygens_on_Si": 0.5, "share_of_its_oxygens_on_Hf": 0.36}, "Ta": {"effective_coordination_number": 4.59, "oxygen_bond_angstrom": 1.914, "share_of_its_oxygens_on_Si": 0.0, "share_of_its_oxygens_on_Hf": 0.56}}, "Si_O_Si_bridges": 43, "oxygens_on_one_Si": 10, "O_O_bonds": 0}, "structure_from_the_learned_potentials": {"cell_angstrom": [10.5, 10.5, 29.0], "elements": "Si O Si O O O O O O Si O O Si O O O Si O O O Si O O O Si O O O O O Si O Si Si Si Si Si Si O O O O O Si Si O O O Si O O Si O Si Si O O Si O Si O O O O Si O O O O O Si O O O O Hf O O O O Hf O O Hf O Hf Hf O O O O O Hf O Hf O Hf O Hf Hf Hf O Hf O Hf O Hf O Hf O O Hf O O Hf O Hf O O O O O O Hf Hf Hf Hf O O O O Hf O O O O O O O O O Hf O O O Hg O Hg O Hg Ta Hg O O Hg O O O O O O Hg Ta", "tags": "1101011001111011100000001111101011110001110010010010100110011011100100011222211212221212111121121112121222112221121122111211122112222222111122121111111111111111111", "positions_angstrom": [[10.127, 3.982, 12.983], [8.439, 9.178, 13.168], [9.562, 9.841, 6.44], [0.994, 8.765, 11.927], [8.583, 8.67, 5.831], [10.039, 2.876, 11.814], [3.625, 2.549, 10.713], [3.155, 3.699, 7.995], [9.185, 4.072, 5.735], [1.811, 7.495, 11.282], [3.727, 0.002, 9.973], [1.994, 0.732, 11.826], [7.478, 7.895, 9.73], [2.905, 9.26, 7.727], [2.785, 8.028, 10.09], [6.02, 3.294, 10.012], [2.669, 9.462, 9.304], [1.441, 1.63, 7.43], [7.373, 2.01, 5.914], [2.531, 6.176, 7.444], [7.741, 3.559, 6.366], [5.068, 5.57, 7.724], [2.299, 7.861, 5.504], [6.284, 1.317, 8.186], [3.507, 1.014, 11.239], [0.875, 2.758, 9.594], [7.822, 9.315, 10.459], [4.778, 4.462, 12.146], [8.67, 1.039, 15.108], [8.574, 0.166, 7.456], [9.078, 2.538, 15.502], [7.752, 3.458, 8.021], [6.037, 0.976, 13.171], [7.096, 2.48, 9.103], [4.631, 3.857, 10.649], [8.329, 10.081, 11.799], [7.122, 0.737, 6.929], [2.515, 6.272, 5.827], [0.587, 4.054, 7.45], [4.589, 0.743, 12.407], [9.138, 3.574, 14.21], [3.828, 5.1, 9.882], [2.121, 0.061, 5.526], [1.067, 1.28, 5.861], [9.748, 5.872, 10.78], [4.037, 5.784, 5.35], [10.129, 0.573, 5.527], [1.171, 10.027, 9.661], [3.575, 5.255, 8.279], [0.416, 9.106, 6.951], [1.789, 8.879, 15.989], [7.108, 8.424, 6.53], [9.534, 4.56, 9.876], [5.492, 5.781, 6.164], [1.964, 9.177, 6.401], [8.514, 2.104, 9.866], [7.233, 0.746, 12.081], [1.657, 3.068, 8.166], [7.347, 8.009, 8.09], [9.856, 3.006, 10.214], [8.744, 6.973, 10.204], [6.373, 9.893, 6.371], [6.181, 10.42, 14.385], [0.79, 6.408, 10.663], [0.822, 10.245, 11.242], [0.985, 2.749, 5.152], [1.237, 5.369, 5.279], [9.815, 0.2, 11.501], [6.233, 7.219, 5.898], [6.572, 4.59, 5.838], [0.334, 4.105, 5.849], [6.091, 7.28, 10.285], [6.709, 8.544, 16.26], [2.284, 8.246, 22.027], [0.521, 3.312, 23.842], [4.033, 7.132, 22.314], [5.778, 5.725, 21.828], [4.001, 1.745, 20.204], [3.57, 3.655, 16.434], [7.537, 0.505, 23.779], [5.726, 0.51, 19.68], [4.029, 3.316, 23.841], [0.527, 0.503, 23.785], [4.026, 1.881, 22.316], [7.446, 4.494, 19.909], [0.533, 7.129, 22.321], [9.202, 5.592, 19.713], [7.524, 3.315, 23.838], [7.546, 6.993, 20.057], [5.731, 1.796, 18.181], [1.872, 8.718, 19.356], [9.628, 3.848, 18.806], [9.275, 4.465, 23.416], [1.824, 6.758, 17.806], [5.751, 5.713, 19.579], [2.271, 0.468, 21.831], [9.188, 0.264, 19.648], [2.468, 1.652, 18.173], [7.526, 3.022, 18.477], [2.275, 4.464, 23.416], [2.24, 0.235, 19.633], [5.776, 2.996, 22.021], [0.384, 8.528, 17.809], [4.025, 5.756, 23.782], [0.523, 1.878, 22.314], [4.039, 8.564, 23.842], [7.756, 8.116, 18.134], [5.763, 4.207, 18.175], [5.778, 4.466, 23.41], [7.532, 8.565, 23.84], [5.783, 8.248, 22.019], [3.987, 3.089, 18.439], [0.466, 6.558, 20.241], [9.276, 5.725, 21.835], [0.444, 2.352, 18.072], [6.198, 2.499, 13.698], [9.286, 9.717, 23.412], [9.286, 8.246, 22.027], [6.923, 5.719, 15.45], [5.163, 7.52, 14.153], [7.222, 9.804, 19.102], [0.537, 8.561, 23.848], [0.776, 5.651, 15.628], [2.418, 6.488, 19.728], [7.969, 9.73, 15.024], [7.528, 1.881, 22.31], [5.786, 9.714, 23.411], [9.492, 8.822, 19.244], [3.728, 4.85, 19.446], [5.78, 0.472, 21.828], [7.524, 5.757, 23.788], [7.532, 7.132, 22.315], [4.029, 0.505, 23.784], [2.274, 2.993, 22.03], [9.281, 0.471, 21.824], [2.269, 5.72, 21.832], [9.183, 8.892, 16.588], [8.975, 1.48, 18.131], [4.19, 9.949, 18.927], [0.595, 0.03, 18.191], [0.527, 5.754, 23.792], [2.284, 9.714, 23.416], [7.516, 1.65, 20.195], [9.275, 2.999, 22.022], [1.106, 4.041, 13.596], [4.995, 3.166, 15.096], [4.2, 7.165, 20.247], [2.88, 4.336, 12.828], [0.06, 2.572, 16.166], [3.391, 9.343, 17.167], [5.659, 6.929, 15.87], [9.074, 5.468, 15.928], [9.248, 6.632, 17.939], [1.704, 4.092, 18.054], [5.607, 7.344, 12.207], [0.493, 1.464, 20.172], [6.006, 6.929, 17.952], [9.573, 5.412, 12.352], [3.834, 6.263, 16.14], [8.003, 3.299, 16.483], [2.679, 6.924, 12.539], [2.275, 7.885, 14.285], [2.219, 5.257, 16.659]]}, "structure_after_r2SCAN": {"cell_angstrom": [10.5, 10.5, 29.0], "elements": "Si O Si O O O O O O Si O O Si O O O Si O O O Si O O O Si O O O O O Si O Si Si Si Si Si Si O O O O O Si Si O O O Si O O Si O Si Si O O Si O Si O O O O Si O O O O O Si O O O O Hf O O O O Hf O O Hf O Hf Hf O O O O O Hf O Hf O Hf O Hf Hf Hf O Hf O Hf O Hf O Hf O O Hf O O Hf O Hf O O O O O O Hf Hf Hf Hf O O O O Hf O O O O O O O O O Hf O O O Hg O Hg O Hg Ta Hg O O Hg O O O O O O Hg Ta", "tags": "1101011001111011100000001111101011110001110010010010100110011011100100011222211212221212111121121112121222112221121122111211122112222222111122121111111111111111111", "positions_angstrom": [[10.119, 4.032, 12.954], [8.363, 9.212, 13.121], [9.562, 9.841, 6.44], [0.929, 8.79, 11.873], [8.583, 8.67, 5.831], [10.05, 2.921, 11.791], [3.568, 2.613, 10.701], [3.155, 3.699, 7.995], [9.185, 4.072, 5.735], [1.761, 7.525, 11.238], [3.686, 0.079, 9.928], [1.938, 0.763, 11.78], [7.446, 7.919, 9.723], [2.905, 9.26, 7.727], [2.796, 8.086, 10.112], [5.986, 3.311, 9.998], [2.65, 9.497, 9.295], [1.441, 1.63, 7.43], [7.373, 2.01, 5.914], [2.531, 6.176, 7.444], [7.741, 3.559, 6.366], [5.068, 5.57, 7.724], [2.299, 7.861, 5.504], [6.284, 1.317, 8.186], [3.445, 1.071, 11.202], [0.856, 2.762, 9.582], [7.767, 9.353, 10.427], [4.758, 4.514, 12.136], [8.542, 1.12, 14.987], [8.574, 0.166, 7.456], [8.921, 2.623, 15.402], [7.752, 3.458, 8.021], [5.968, 1.033, 13.124], [7.075, 2.492, 9.105], [4.606, 3.891, 10.647], [8.27, 10.125, 11.763], [7.122, 0.737, 6.929], [2.515, 6.272, 5.827], [0.587, 4.054, 7.45], [4.527, 0.802, 12.36], [9.046, 3.65, 14.108], [3.81, 5.136, 9.88], [2.121, 0.061, 5.526], [1.067, 1.28, 5.861], [9.744, 5.909, 10.726], [4.037, 5.784, 5.35], [10.129, 0.573, 5.527], [1.14, 10.044, 9.625], [3.575, 5.255, 8.279], [0.416, 9.106, 6.951], [1.596, 8.954, 15.902], [7.108, 8.424, 6.53], [9.52, 4.583, 9.845], [5.492, 5.781, 6.164], [1.964, 9.177, 6.401], [8.49, 2.129, 9.876], [7.169, 0.79, 12.038], [1.657, 3.068, 8.166], [7.347, 8.009, 8.09], [9.84, 3.032, 10.197], [8.702, 6.999, 10.206], [6.373, 9.893, 6.371], [6.071, 10.469, 14.326], [0.768, 6.467, 10.531], [0.768, 10.273, 11.2], [0.985, 2.749, 5.152], [1.237, 5.369, 5.279], [9.762, 0.229, 11.463], [6.233, 7.219, 5.898], [6.572, 4.59, 5.838], [0.334, 4.105, 5.849], [6.047, 7.312, 10.249], [6.562, 8.595, 16.147], [2.084, 8.338, 21.901], [0.321, 3.405, 23.716], [3.833, 7.224, 22.187], [5.579, 5.818, 21.702], [3.806, 1.838, 20.076], [3.387, 3.721, 16.304], [7.337, 0.598, 23.653], [5.538, 0.616, 19.552], [3.829, 3.409, 23.714], [0.328, 0.596, 23.658], [3.827, 1.973, 22.189], [7.254, 4.6, 19.768], [0.333, 7.222, 22.194], [9.011, 5.689, 19.592], [7.325, 3.407, 23.712], [7.339, 7.094, 19.931], [5.541, 1.895, 18.048], [1.704, 8.81, 19.234], [9.455, 3.96, 18.693], [9.076, 4.557, 23.289], [1.665, 6.827, 17.678], [5.548, 5.802, 19.46], [2.072, 0.561, 21.704], [8.998, 0.362, 19.532], [2.269, 1.741, 18.049], [7.334, 3.122, 18.347], [2.075, 4.556, 23.289], [2.046, 0.329, 19.514], [5.577, 3.089, 21.894], [0.19, 8.6, 17.739], [3.826, 5.848, 23.655], [0.323, 1.971, 22.187], [3.84, 8.656, 23.716], [7.558, 8.208, 18.043], [5.558, 4.309, 18.05], [5.578, 4.558, 23.283], [7.333, 8.657, 23.714], [5.584, 8.341, 21.892], [3.786, 3.185, 18.318], [0.268, 6.679, 20.095], [9.076, 5.817, 21.708], [0.257, 2.457, 17.975], [6.121, 2.55, 13.662], [9.086, 9.809, 23.285], [9.087, 8.339, 21.9], [6.76, 5.787, 15.318], [4.995, 7.615, 14.058], [7.032, 9.922, 18.958], [0.338, 8.654, 23.721], [0.557, 5.77, 15.512], [2.229, 6.579, 19.61], [7.859, 9.801, 14.957], [7.328, 1.973, 22.183], [5.586, 9.806, 23.284], [9.285, 8.914, 19.155], [3.531, 4.93, 19.344], [5.581, 0.564, 21.702], [7.324, 5.85, 23.661], [7.333, 7.224, 22.188], [3.83, 0.598, 23.657], [2.074, 3.085, 21.904], [9.082, 0.564, 21.697], [2.07, 5.813, 21.706], [9.023, 8.997, 16.513], [8.795, 1.585, 18.021], [4.009, 10.061, 18.786], [0.385, 0.111, 18.12], [0.327, 5.846, 23.666], [2.085, 9.807, 23.289], [7.315, 1.758, 20.066], [9.075, 3.091, 21.896], [1.088, 4.056, 13.602], [4.873, 3.214, 15.033], [4.009, 7.262, 20.114], [2.863, 4.376, 12.833], [-0.101, 2.65, 16.069], [3.2, 9.419, 17.052], [5.499, 6.996, 15.762], [8.886, 5.63, 15.731], [9.05, 6.73, 17.82], [1.539, 4.182, 17.924], [5.501, 7.432, 12.146], [0.303, 1.576, 20.055], [5.803, 7.013, 17.826], [9.633, 5.473, 12.305], [3.654, 6.324, 16.0], [7.829, 3.38, 16.358], [2.546, 6.914, 12.521], [2.092, 7.92, 14.236], [2.022, 5.336, 16.514]]}, "run_times": ["melt and quench of 2 cells with the learned potential PET-MAD, 64 runs (163 atoms): 2,090 to 4,747 s each on 4 vCPUs (AMD EPYC, Intel Xeon).", "r²SCAN relaxation, 121 runs (163 atoms): 178 to 1,068 s each on 16 vCPUs (AMD EPYC, Intel Xeon).", "HSE06 single point, 3 runs (163 atoms): 569 to 988 s each on 16 vCPUs (AMD EPYC, Intel Xeon)."]}